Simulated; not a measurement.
{"formula": "Fr2PbF4", "space_group": "I4/mmm", "property": "relaxed structure and formation energy", "method": {"name": "r²SCAN", "program": "dft", "known_error": "On oxides and halides in our tests, it missed measured formation enthalpies by 0.07 eV per atom and volumes by 1% on average."}, "notes": ["A learned potential took the relaxation's first steps, and DFT finished it. No distortion of lower symmetry was looked for, except any that an order of spins or orbitals brings, so the crystal may be unstable against one.", "The values with spin–orbit coupling rest on a further run, with no atom moved. All the others leave it out. In our tests on four compounds of Pb, formation energies lay 0.12 eV per atom below measured enthalpies on average without the coupling, and 0.03 below with it.", "The hull is built from a list of measured and predicted phases of these elements, in the same method. Most of those were relaxed by a learned potential and then loosely by DFT, which in a few left the potential's cell as it was.", "A label such as F1 counts that element's sites, in the structure's order.", "The formation energy is relative to bcc Fr (a calculated form, as the solid has never been made), fcc Pb and F₂ molecules.", "Our list of phases has no other structure of this formula, so none was compared.", "Nearly all the compounds of Fr from which the hull is built are copies of like elements' compounds, so a missing competing phase is likelier than usual.", "Francium has no stable isotope, so this crystal is radioactive.", "Without spin–orbit coupling, the gap in r²SCAN of a halide of Tl or Pb is typically about 10% too narrow.", "With spin–orbit coupling a gap in r²SCAN is usually too narrow, so it needn't be nearer the real one than the gap without."], "structure": {"cell": {"a": 4.838, "c": 15.285}, "sites": [["Fr", "4e", 0, 0, 0.3526], ["Pb", "2a", 0, 0, 0], ["F", "4c", 0, 0.5, 0], ["F", "4e", 0, 0, 0.1592]], "relaxed_in": "r²SCAN", "before_relaxation": {"source": "a guess, made by putting other elements into another crystal's structure, with its cell estimated from like compounds, by learned potentials and a fit to DFT's volumes", "space_group": "I4/mmm", "cell": {"a": 4.903, "c": 15.249}, "sites": [["Fr", "4e", 0, 0, 0.3533], ["Pb", "2a", 0, 0, 0], ["F", "4c", 0, 0.5, 0], ["F", "4e", 0, 0, 0.1624]]}}, "values": {"formation_energy_eV_per_atom": -2.699, "energy_above_hull_meV_per_atom": 3, "band_gap_eV": 3.82, "gap_is_direct": false, "least_direct_gap_eV": 3.85, "density_g_per_cm3": 6.77, "volume_Å3_per_atom": 25.55, "magnetic_order": "none", "formation_energy_with_spin_orbit_eV_per_atom": -2.648, "band_gap_with_spin_orbit_eV": 3.07, "least_direct_gap_with_spin_orbit_eV": 3.07, "dimensions_of_bonding": 3, "is_polar": false, "nearest_neighbours_Å": {"Pb–F": 2.42, "Fr–F": 2.96}, "neighbours": {"Fr": "9 F (1 at 2.96, 4 at 3.31 and 4 at 3.43 Å)", "Pb": "6 F (4 at 2.42 and 2 at 2.43 Å) [PbF₆ octahedron]", "F1": "2 Pb at 2.42 Å (180° apart) and 4 Fr at 3.31 Å", "F2": "1 Pb at 2.43 Å and 5 Fr (1 at 2.96 and 4 at 3.43 Å)"}, "lowest_mixture_of_other_formulas": [{"formula": "FrPbF3", "space_group": "R3c", "share_of_atoms": 0.714, "formation_energy_eV_per_atom": -2.677, "structure_is_by_analogy": true}, {"formula": "FrF", "space_group": "Fm-3m", "share_of_atoms": 0.286, "formation_energy_eV_per_atom": -2.761, "structure_is_by_analogy": true}], "energy_above_that_mixture_meV_per_atom": 3}, "notes_on_the_results": {"notes": ["Through its 6 F, Pb shares corners with 4 Pb (Pb–F–Pb 180°). That count leaves out Fr.", "The relaxed crystal is itself among the listed phases, one built by analogy with a form of Cs₂PbF₄.", "No moments survive from a start with parallel spins.", "The band gap is indirect, from the zone-boundary point k = (0.5, 0.5, 0.5) to the zone-boundary point k = (0, 0, 1). The least direct gap lies at the zone-boundary point k = (0.5, 0.5, 0). Here k is in the reciprocal axes of the conventional cell."]}, "run_times": {"relaxation_and_ground_state": ["The learned potential PET-MAD, first guess at the structure, which DFT may not use (7 atoms): 10 s on 4 vCPUs (Intel Xeon).", "r²SCAN single point, 3 runs (7 atoms): from 6 s (32 k-points) to 23 s (75 k-points, spin-polarised) on 4 vCPUs (Intel Xeon), summing to 40 s.", "r²SCAN relaxation (7 atoms, 75 k-points, 5 steps): 24 s on 4 vCPUs (Intel Xeon).", "r²SCAN single point with band energies, 2 runs (7 atoms, 75 k-points): 6 s (bands at 11 k-points) and 12 s (bands at 40 k-points) on 4 vCPUs (Intel Xeon).", "r²SCAN+SOC single point with band energies (7 atoms, 32 k-points, bands at 8 k-points): 36 s on 4 vCPUs (Intel Xeon).", "r²SCAN+SOC single point with band energies (7 atoms, 32 k-points, with a search for the band edges over many further k-points): 62 s on 16 vCPUs (Intel Xeon).", "Together these used 25 vCPU-minutes."]}}